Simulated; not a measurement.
{"formula": "K2AgAuTe2", "space_group": "P-6m2", "property": "lattice thermal conductivity", "of": {"temperature_K": 300}, "method": {"name": "the phonons' Boltzmann equation with three-phonon, four-phonon and isotope scattering but none by electrons, and wave-like tunnelling between branches, on forces from r²SCAN+rVV10", "program": "The DFT code, phono3py 4.13 and FourPhonon 1.3, with our own scripts for the force constants", "known_error": "In our test of r²SCAN near 300 K on 7 crystals with such strongly damped phonons, it was typically a factor of 1.4 from the measured value, and mostly too low. None of those was a metal or a magnet, or held hydrogen."}, "notes": ["Ag and Au are ordered here on sites with like surroundings, over which a real sample may mix them at random. The conductivity is the ordered model's. Scattering by disorder is left out, so the disordered alloy's may be several times lower, above all where it mixes unlike masses.", "The conductivity is a mean over directions, for the perfect lattice as it is at 0 K, whether or not that survives to this temperature.", "The force constants were fitted to the forces in 124 randomly displaced supercells, without the long-range forces of Born charges, which need a gap.", "The strongest bonds set the cubic forces' share, which says little of a loosely held atom.", "The carriers' medians are weighted by the heat that each mode carries, and that of the free path needn't be the product of the other two. These medians follow whichever modes still carry the heat, so more scattering can raise them.", "The carriers' speed along a direction is only its part that way, and the figures that name no direction are of the mean.", "Branches are counted from the lowest at each wavevector.", "The phonons' mesh has 2,601 wavevectors, and a listed mode's share of the heat is that of all its equivalent wavevectors together. The modes nearest Γ also stand for the longer waves that the mesh misses, so their shares, and those of the lowest frequencies, depend on the mesh. The four-phonon rates are sampled at random, so the lifetime and share of a mode that is scattered mostly that way can be far off.", "Tunnelling between branches is in the conductivity, and is left out of the shares of the heat and of the medians.", "An element's sites are numbered in the order in which the structure lists them.", "The heat capacity and the diffusivity too are the vibrations' alone.", "The supercells' electrons are smeared by 0.2 eV, which weakens any anomaly that comes from the Fermi surface.", "Wavevectors q are in the reciprocal axes of the conventional cell.", "The values leave out spin–orbit coupling.", "The remaining notes are on the crystal's structure and ground state.", "r²SCAN+rVV10 puts Cu's and Ag's filled d levels too high, so such a compound's gap is typically 0.6 to 1.1 eV too narrow, and can close."], "caution": "Some of these results are doubtful; see the notes after them.", "values": {"conductivity_W_per_m_K": 1.1, "conductivity_by_axis_W_per_m_K": {"a": 1.4, "b": 1.4, "c": 0.58}, "isotopically_pure_conductivity_W_per_m_K": 1.1, "conductivity_in_100_nm_grains_W_per_m_K": 0.8, "conductivity_by_axis_within_one_100_nm_grain_W_per_m_K": {"a": 1.0, "b": 1.0, "c": 0.34}, "frequency_below_which_heat_is_carried_in_100_nm_grains_cm-1": {"50%": 36, "90%": 87}, "percent_of_heat_by_the_lowest_three_branches_in_100_nm_grains": 56, "lattice_thermal_diffusivity_mm2_per_s": 0.86, "isochoric_heat_capacity_MJ_per_m3_K": 1.33, "heat_carriers": {"median_free_path_nm": 24, "median_speed_km_per_s": 1.7, "median_lifetime_ps": 12, "percent_of_heat_capacity_that_carries_half_the_heat": 0.72}, "heat_carriers_along_the_best_direction": {"median_speed_km_per_s": 1.5, "median_lifetime_ps": 11, "percent_of_heat_capacity_that_carries_half_the_heat": 0.61}, "heat_carriers_along_the_worst_direction": {"median_speed_km_per_s": 1.1, "median_lifetime_ps": 41, "percent_of_heat_capacity_that_carries_half_the_heat": 0.08}, "frequency_below_which_heat_is_carried_cm-1": {"50%": 29, "90%": 75}, "percent_of_heat_by_frequency_cm-1": {"0 to 20": 35, "20 to 40": 34, "40 to 60": 16, "60 to 80": 7, "80 to 100": 3, "100 to 120": 2, "over 120": 4}, "percent_of_heat_by_branch": {"1": 15, "2": 21, "3": 32, "4": 3, "5": 7, "6": 5, "7 to 18": 16}, "modes_that_carry_the_most_heat": [{"branch": 3, "at": "q = (1/17, 0, 0)", "equivalent_wavevectors": 6, "frequency_cm-1": 19, "speed_km_per_s": 3.8, "lifetime_ps": 76, "percent_of_heat": 10.1}, {"branch": 3, "at": "q = (1/17, 0, 1/9)", "equivalent_wavevectors": 12, "frequency_cm-1": 20, "speed_km_per_s": 3.5, "lifetime_ps": 29, "percent_of_heat": 5.3}, {"branch": 3, "at": "q = (0, 0, 1/9)", "equivalent_wavevectors": 2, "frequency_cm-1": 8, "speed_km_per_s": 2.1, "lifetime_ps": 330, "percent_of_heat": 3.8}, {"branch": 2, "at": "q = (1/17, 0, 0)", "equivalent_wavevectors": 6, "frequency_cm-1": 9, "speed_km_per_s": 1.8, "lifetime_ps": 110, "percent_of_heat": 3.5}, {"branch": 1, "at": "q = (1/17, 0, 1/9)", "equivalent_wavevectors": 12, "frequency_cm-1": 10, "speed_km_per_s": 1.6, "lifetime_ps": 64, "percent_of_heat": 2.3}, {"branch": 3, "at": "q = (1/17, 1/17, 1/9)", "equivalent_wavevectors": 12, "frequency_cm-1": 32, "speed_km_per_s": 3.0, "lifetime_ps": 19, "percent_of_heat": 2.2}, {"branch": 1, "at": "q = (1/17, 0, 2/9)", "equivalent_wavevectors": 12, "frequency_cm-1": 15, "speed_km_per_s": 1.5, "lifetime_ps": 79, "percent_of_heat": 2.1}, {"branch": 2, "at": "q = (1/17, 0, 1/9)", "equivalent_wavevectors": 12, "frequency_cm-1": 11, "speed_km_per_s": 1.7, "lifetime_ps": 49, "percent_of_heat": 2.1}], "heat_capacity_weighted_anharmonic_linewidth_percent_of_frequency": 4.5, "cubic_forces_at_classical_thermal_displacements_percent_of_harmonic": 29, "four_phonon_percent_of_heat_carrying_phonons_scattering": 16, "tunnelling_percent_of_conductivity": 5}, "structure": {"cell": {"a": 4.73, "c": 9.45}, "sites": [["K", "2g", 0, 0, 0.2504], ["Ag", "1c", "1/3", "2/3", 0], ["Au", "1f", "2/3", "1/3", 0.5], ["Te", "1d", "1/3", "2/3", 0.5], ["Te", "1e", "2/3", "1/3", 0]], "relaxed_in": "r²SCAN+rVV10", "starting_structure": "a calculated one from the Open Quantum Materials Database"}, "ground_state": {"method": "r²SCAN+rVV10", "program": "dft", "energy_above_hull_meV_per_atom": 2, "magnetic_order": "none"}, "notes_on_the_results": {"notes": ["In r²SCAN+rVV10 the crystal has no gap, or one of under 0.1 eV. Heat that electrons carry, which is most of a good metal's, is left out, and so is their scattering of phonons. In our test, InAs, InSb and black phosphorus, whose calculated gaps are under 0.1 eV, came within 13% of their measured conductivities. Cu, TiC and θ-TaN came within 15% of the lattice's part in published calculations that have that scattering, but W was 4 times as high. Al was about 2 to 3.5 times as high as published even without it. TiN, HfN, TaC and NbC, which were checked for their high values, were 4 to 9 times as high as published lattice parts.", "The conductivity would be 20% higher without four-phonon scattering, and 1% lower in the relaxation-time approximation.", "Our own correction for the longest sound waves, which phono3py's mesh samples poorly, gives 12% of the conductivity.", "The grains' walls are taken to scatter every phonon. The conductivity in grains includes 0.06 W/(m K) of tunnelling, which was calculated again with the walls' scattering added to the modes' widths. The values by axis within one grain include tunnelling.", "Tunnelling isn't calculated again for the mean values without four-phonon scattering and with one isotope of each element, but is held at 0.06 W/(m K).", "By the fitted force constants, the lowest optical mode at Γ is 36 cm⁻¹, moving the atoms mostly perpendicular to c, with 41% of its kinetic energy on Te (28% on Te2 and 13% on Te1), 32% on Au and 26% on Ag; and the lowest mode of the waves that double the cell, at A, is 23 cm⁻¹, moving the atoms mostly perpendicular to c, with 61% of its kinetic energy on Au and 33% on Te (33% on Te1). Under 40 cm⁻¹ the fit can be off by tens of cm⁻¹, and can hide a weak instability. A mode can be low because its atoms are heavy, so these shares needn't show which atom is held most loosely.", "At 300 K its phonons are strongly damped. Heat then also shifts their frequencies, which is left out, and can change the value by a third or more.", "A separate calculation of its harmonic spectrum, by frozen waves, found no imaginary mode at its own wavevectors."]}, "run_times": {"this_property": ["Drawing of randomly displaced supercells: 1 s on 4 vCPUs (AMD EPYC).", "r²SCAN+rVV10 single point, 128 runs: from 7 s (18 atoms, 36 k-points) to 1.8 min (30 atoms, 64 k-points) on 16 vCPUs, summing to 67 min.", "phono3py and FourPhonon, phonon Boltzmann transport with three-phonon scattering and randomly sampled four-phonon processes, after a fit of force constants to given forces (6 atoms, 2,601 three-phonon q-points): 3.6 min on 16 vCPUs (Intel Xeon).", "Together these used 19 vCPU-hours."]}}